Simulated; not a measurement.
{"formula": "Hg4Te3S", "space_group": "P-4m2", "property": "surface energy and work function", "of": {"face": "(1 0 0)", "terminations": ["HgTe (out of Hg2TeS), with Hg2Te2 at 2.26 Å beneath it as cut", "HgS (out of Hg2TeS), with Hg2Te2 at 2.26 Å beneath it as cut"]}, "method": {"name": "r²SCAN+rVV10 on a slab", "program": "dft", "known_error": "In our r²SCAN tests, work functions were 0.2 eV too low on average and up to 0.7 (37 faces of 16 crystals), and five elements' mean surface energies within 21% of measurement; compounds' are untested."}, "notes": ["The surface stress is rough: in our test on one face of a metal, it went from 0.8 to 1.9 N/m with the mesh and the thickness.", "The cut shares one plane's atoms unevenly between the two sides, and a face that ends in a whole plane can have very different values.", "The cut breaks 5.3 Hg–Te (2.81 to 2.82 Å) and 1.8 Hg–S (2.61 Å) bonds per nm², for the two new faces together.", "The slab's two sides differ, so its energy and stress are their means, and any pair of numbers is in the order of the terminations.", "The slab is bare and stoichiometric. A learned potential (PET-OMat) chose its cut and starting positions, from which r²SCAN+rVV10 relaxed it, with its middle held. A reconstruction may have been missed, and no other thickness was tried.", "The values leave out spin–orbit coupling."], "caution": "Some of these results are doubtful; see the notes after them.", "structure": {"cell": {"a": 4.521, "c": 12.639}, "sites": [["Hg", "2g", 0, 0.5, 0.1328], ["Hg", "2g", 0, 0.5, 0.6036], ["Te", "1a", 0, 0, 0], ["Te", "2f", 0.5, 0.5, 0.2648], ["S", "1d", 0, 0, 0.5]], "relaxed_in": "r²SCAN+rVV10", "starting_structure": "a calculated one, made by putting other elements into a structure from the Materials Project or the Crystallography Open Database and relaxing it with the learned potential PET-OMat", "slab": {"atoms": 24, "thickness_A": 13.6, "surface_cell": {"a": 4.52, "b": 12.64, "gamma": 90.0}}}, "values": {"mean_surface_energy_J_per_m2": 0.35, "work_function_eV": null, "mean_tensile_surface_stress_averaged_over_directions_N_per_m": -0.1, "outer_atoms_move_out_from_slab_middle_A": [{"Hg": -0.62, "Te": 0.12}, {"Hg": -0.46, "S": -0.19}]}, "ground_state": {"method": "r²SCAN+rVV10", "program": "dft", "energy_above_hull_meV_per_atom": 30, "magnetic_order": "none"}, "notes_on_the_results": {"notes": ["The crystal has next to no gap, but the slab has one of 0.38 eV, and its Fermi level is taken at the middle of that. So its levels are unreliable, and aren't given as values.", "Relaxing moves Hg atoms by up to 1.1 Å, so the values are of a face that has rearranged, and may no longer end as it was cut.", "The atoms of so soft a crystal can stay where the learned potential left them, with forces under the limit, so the outer atoms' moves are unsure.", "Another cut of this face gives 0.26 J/m², as the mean of its two sides.", "The remaining notes are on the crystal's structure and ground state.", "The ground state's bands, in r²SCAN+rVV10, touch or overlap only slightly, and that functional can close a real gap."]}, "run_times": {"this_property": ["The learned potential PET-OMat, first guess at the structure, which DFT may not use (8 atoms): 12 s on 4 vCPUs (AMD EPYC).", "The learned potential PET-OMat, screening and relaxations of candidate slabs, 3 runs (at most 112 atoms): from 23 s (1 face) to 4.0 min (14 faces) on 16 vCPUs (AMD EPYC), summing to 5.3 min.", "r²SCAN+rVV10 relaxation in a fixed cell, 5 runs (cell with vacuum): from 30 s (16 atoms, 36 k-points, 5 steps) to 2.2 min (32 atoms, 18 k-points, 8 steps) on 16 vCPUs (AMD EPYC), summing to 6.0 min.", "r²SCAN+rVV10 single point, 8 runs: from 25 s (16 atoms, 81 k-points, cell with vacuum) to 93 s (24 atoms, 60 k-points, cell with vacuum) on 16 vCPUs (AMD EPYC), summing to 6.8 min.", "r²SCAN+rVV10 single point with band energies, 4 runs (cell with vacuum): from 36 s (16 atoms, 81 k-points, bands at 13 k-points) to 1.8 min (24 atoms, 60 k-points, bands at 18 k-points) on 16 vCPUs (AMD EPYC), summing to 4.5 min.", "Together these used 6.1 vCPU-hours.", "These runs were for 5 cuts of its faces together."]}}